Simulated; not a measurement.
{"formula": "BiVO2(SeO3)2", "space_group": "P2_1/c", "property": "a calculation that gave no result", "of": "the band gap in LAK, TASK, mTASK or HLE17, semilocal stand-ins for a hybrid", "method": {"name": "a meta-GGA made for gaps, starting from the crystal as relaxed in r²SCAN", "program": "VASP 6.6.1", "settings": {"functional": "HLE17"}, "in_general": "Each meta-GGA is self-consistent on the ground state's structure and magnetic order, without spin–orbit coupling. Against measured gaps, our mean signed errors for s–p semiconductors and for insulators over 4.5 eV were: TASK +0.1 and −0.5 eV, mTASK +0.4 and +0.5, LAK −0.2 and −2.4, HLE17 −0.3 and −1.7, and r²SCAN −0.6 and −2.5. All were low for oxides with empty d shells, and TASK averaged −0.7 in oxides and fluorides. VASP gives the levels, and our own scripts find the band edges. Any check in GPAW calls Libxc through a wrapper of our own for LAK and HLE17, and makes some of its PAW files afresh."}, "notes": ["Its times may leave out other runs that it had begun."], "structure": {"cell": {"a": 6.836, "b": 7.13, "c": 27.323, "beta": 90.32}, "sites": [["Bi", "4e", 0.0726, 0.234, 0.2876], ["Bi", "4e", 0.3831, 0.7288, 0.3197], ["V", "4e", 0.3692, 0.0387, 0.5565], ["V", "4e", 0.394, 0.5216, 0.5583], ["Se", "4e", 0.0193, 0.2497, 0.4244], ["Se", "4e", 0.111, 0.2336, 0.1686], ["Se", "4e", 0.2096, 0.7488, 0.9565], ["Se", "4e", 0.4577, 0.7343, 0.1824], ["O", "4e", 0.0111, 0.5911, 0.8015], ["O", "4e", 0.0269, 0.564, 0.3033], ["O", "4e", 0.0424, 0.7373, 0.1352], ["O", "4e", 0.1065, 0.5617, 0.0522], ["O", "4e", 0.1122, 0.5586, 0.5561], ["O", "4e", 0.2006, 0.7443, 0.396], ["O", "4e", 0.3062, 0.2471, 0.0375], ["O", "4e", 0.3081, 0.2213, 0.2077], ["O", "4e", 0.3076, 0.7314, 0.2319], ["O", "4e", 0.3617, 0.5606, 0.4712], ["O", "4e", 0.3642, 0.558, 0.968], ["O", "4e", 0.3721, 0.0622, 0.3055], ["O", "4e", 0.373, 0.0947, 0.803], ["O", "4e", 0.4075, 0.0698, 0.6145], ["O", "4e", 0.4318, 0.0432, 0.1148], ["O", "4e", 0.4374, 0.7515, 0.5585]], "relaxed_in": "r²SCAN", "starting_structure": "a measured one from the Crystallography Open Database"}, "notes_on_the_results": {"notes": ["It was stopped before it finished."]}, "run_times": {"this_calculation": ["VASP, HLE17 ground state and band-edge search, unfinished (96 atoms, 12 k-points): 8.0 h on 60 vCPUs (Intel Xeon)."]}}